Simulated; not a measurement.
{"material": "amorphous In₅₉Sn₃₁Al₁₀ oxide", "family": "amorphous oxide semiconductors", "design": {"base": "In", "second": "Sn", "second_percent": 31, "third": "Al", "third_percent": 10, "fourth": null, "fourth_percent": 0}, "nominal_atomic_percent": {"Al": 3.77, "In": 22.22, "O": 62.34, "Sn": 11.68}, "method": "One cell of this glass, which learned potentials quenched from the melt and DFT then relaxed. One cell's values scatter about the glass's. Springs kept the hot anions from pairing. So fast a quench leaves more disorder than a real glass has, and the composition may really crystallise or unmix. VASP then calculated the cells in r²SCAN+rVV10 at one k-point, without spin. A cell counts as relaxed if no force is over 0.15 eV/Å. A learned potential proposes how the ions follow a strain or a field, and directions in which it slides are pinned. That can leave one cell's modulus a fifth too high. The moduli are Voigt's averages, an upper bound. Neighbours are counted within 1.32 times the cation's usual distance to its three nearest anions, and their means are over the cations. The mean bond length averages each kind of bond's median. The formation energy is from the elements' crystals and molecules, whose runs had their own cutoff and k-meshes, with no correction. The electrons' responses are plain r²SCAN's. The spectrum is of independent electrons on a finer mesh, with the empty bands raised by HSE06's shift. Tauc's line is fitted where α is 30,000 to 200,000 per cm, and no gap is given where it ends well below the cells' lowest transitions. The index is at 633 nm, from ε∞ in a finite field, with that spectrum's dispersion.", "check_against_measurements": {"summary": "Against measurements on dense films and bulk glasses of oxides and oxynitrides, this method's mean error, and its root-mean-square error in a change, were: density 1% low and 5% (45 cases); Young's modulus 18% low and 21% (29 cases); index 1% high and 3% (34 cases); dielectric constant κ 3% low and 37% (76 cases); Tauc gap 13% low and 23% (31 cases, and 1 with no value). Over amorphous materials of all sorts, they were 1% high and 2% for 50 bond lengths, and 1% high and 13% for 53 coordination numbers. No formation energy or thermal conductivity was compared.", "properties": {"density": {"bar": "met", "least_change_taken_as_resolved": "12%"}, "Young's modulus": {"bar": "missed, with an error in a change of 21% (23% among films), against a bar of 11% and 64% for predicting no change", "least_change_taken_as_resolved": "26%"}, "refractive index": {"bar": "missed, with an error in a change of 4.1% among films, against a bar of 3.5% and 19% for predicting no change", "least_change_taken_as_resolved": "7%"}, "dielectric constant κ": {"bar": "missed, with an error in a change of 37% (45% among films), against a bar of 15% and 90% for predicting no change", "least_change_taken_as_resolved": "57%"}, "mean bond length": {"bar": "missed, with an error in a change of 2.7% among films, against a bar of 2% and 22% for predicting no change", "least_change_taken_as_resolved": "4%"}, "mean coordination number": {"bar": "missed, with an error in a change of 13% (15% among films), against a bar of 10% and 69% for predicting no change", "least_change_taken_as_resolved": "17%"}}}, "atoms_in_the_cell": {"Al": 4, "In": 22, "O": 61, "Sn": 11}, "density_g_per_cm3": 6.455, "youngs_modulus_gpa": 129.339, "mean_coordination": 5.568, "mean_bond_length_angstrom": 2.096, "formation_energy_ev_per_atom": -1.937, "bulk_modulus_gpa": 115.786, "shear_modulus_gpa": 49.223, "failures": [], "structure_from_the_learned_potential": {"cubic_cell_side_angstrom": 10.832, "positions_angstrom": {"Al": [[7.613, 10.413, 6.034], [9.645, 8.377, 4.742], [7.723, 5.085, 8.062], [9.603, 4.201, 10.558]], "In": [[1.501, 8.07, 2.425], [8.732, 10.738, 10.165], [7.061, 5.902, 4.788], [9.345, 2.267, 4.637], [2.762, 9.053, 9.26], [1.822, 8.798, 5.893], [4.444, 6.084, 2.528], [9.592, 7.557, 0.05], [4.387, 3.204, 4.08], [10.032, 5.557, 3.025], [6.6, 2.629, 6.61], [4.015, 1.898, 1.115], [6.221, 0.64, 3.226], [3.131, 3.16, 9.018], [7.302, 3.446, 2.299], [4.363, 9.111, 1.067], [0.086, 2.234, 8.069], [7.505, 8.519, 2.458], [2.087, 0.619, 3.406], [4.949, 8.58, 4.804], [10.477, 9.712, 7.892], [7.548, 7.974, 7.66]], "O": [[0.876, 9.839, 9.675], [7.733, 7.039, 1.053], [3.585, 8.188, 2.972], [8.917, 9.524, 1.028], [0.6, 7.915, 7.391], [2.586, 2.141, 4.842], [3.055, 6.993, 8.762], [8.925, 9.531, 3.633], [8.275, 1.347, 2.956], [3.641, 3.848, 2.239], [4.672, 2.041, 9.896], [6.069, 9.875, 1.874], [6.045, 7.341, 3.426], [0.886, 4.387, 3.696], [1.543, 1.851, 9.593], [4.895, 9.274, 9.816], [5.865, 4.756, 3.394], [2.141, 2.587, 7.238], [6.526, 6.374, 8.657], [9.631, 0.69, 8.448], [0.543, 8.262, 4.393], [10.171, 0.944, 0.572], [9.009, 6.229, 7.446], [4.37, 4.528, 8.112], [3.473, 7.548, 5.95], [1.822, 2.007, 1.612], [1.506, 5.321, 6.963], [2.461, 4.37, 10.619], [4.913, 1.465, 7.178], [6.397, 10.093, 4.795], [6.061, 4.366, 0.464], [8.929, 8.73, 9.193], [6.756, 9.958, 7.531], [2.275, 6.044, 1.847], [3.557, 10.268, 7.802], [0.014, 1.041, 3.806], [3.161, 10.227, 4.976], [8.904, 6.841, 4.311], [0.509, 6.605, 9.974], [8.971, 9.175, 6.234], [10.608, 4.458, 1.174], [6.162, 2.354, 4.543], [8.421, 3.06, 0.379], [3.427, 4.701, 5.294], [1.105, 10.699, 6.645], [4.722, 6.789, 0.518], [7.277, 3.401, 8.556], [3.216, 0.023, 0.433], [8.669, 4.11, 3.688], [10.479, 7.263, 1.917], [10.456, 4.09, 8.968], [2.474, 8.254, 0.397], [6.106, 1.981, 1.424], [8.143, 1.253, 6.049], [6.916, 0.753, 9.748], [7.194, 4.599, 6.384], [4.13, 1.098, 3.036], [8.551, 5.534, 9.99], [0.994, 10.148, 2.052], [6.285, 7.39, 6.093], [10.586, 3.109, 6.116]], "Sn": [[3.55, 5.914, 7.046], [0.029, 6.048, 8.116], [6.642, 2.675, 10.311], [2.948, 0.833, 6.48], [1.561, 3.804, 5.545], [2.574, 6.349, 10.621], [9.798, 0.05, 2.383], [5.347, 0.029, 8.673], [1.261, 0.486, 0.187], [1.664, 4.037, 1.759], [6.535, 6.132, 10.614]]}}, "structure_relaxed_by_dft": {"cubic_cell_side_angstrom": 10.814, "positions_angstrom": {"Al": [[7.602, 10.405, 6.031], [9.627, 8.379, 4.74], [7.732, 5.074, 8.07], [9.582, 4.182, 10.524]], "In": [[1.506, 8.063, 2.433], [8.714, 10.725, 10.158], [7.059, 5.87, 4.778], [9.323, 2.295, 4.633], [2.737, 9.013, 9.241], [1.82, 8.803, 5.894], [4.429, 6.069, 2.545], [9.603, 7.575, 0.044], [4.378, 3.194, 4.069], [10.014, 5.563, 3.009], [6.578, 2.626, 6.603], [4.001, 1.884, 1.105], [6.214, 0.631, 3.216], [3.124, 3.153, 8.996], [7.292, 3.435, 2.292], [4.367, 9.093, 1.067], [0.085, 2.222, 8.029], [7.523, 8.479, 2.473], [2.079, 0.618, 3.409], [4.947, 8.56, 4.794], [10.446, 9.706, 7.881], [7.513, 7.958, 7.645]], "O": [[0.838, 9.791, 9.682], [7.754, 6.999, 1.048], [3.579, 8.179, 2.986], [8.912, 9.506, 1.036], [0.62, 7.919, 7.404], [2.583, 2.157, 4.823], [3.078, 6.955, 8.759], [8.922, 9.548, 3.643], [8.262, 1.373, 2.947], [3.629, 3.819, 2.224], [4.659, 2.02, 9.859], [6.083, 9.834, 1.876], [6.038, 7.316, 3.412], [0.873, 4.382, 3.683], [1.541, 1.824, 9.556], [4.899, 9.23, 9.798], [5.853, 4.731, 3.379], [2.138, 2.6, 7.215], [6.496, 6.36, 8.635], [9.596, 0.7, 8.441], [0.542, 8.23, 4.403], [10.15, 0.961, 0.577], [9.008, 6.223, 7.417], [4.39, 4.478, 8.05], [3.476, 7.568, 5.97], [1.804, 1.993, 1.605], [1.532, 5.33, 6.95], [2.446, 4.355, 10.591], [4.898, 1.452, 7.154], [6.397, 10.067, 4.786], [6.032, 4.356, 0.449], [8.895, 8.713, 9.174], [6.726, 9.947, 7.516], [2.27, 6.021, 1.861], [3.516, 10.279, 7.83], [0.017, 1.064, 3.813], [3.165, 10.221, 4.984], [8.862, 6.868, 4.258], [0.516, 6.591, 9.966], [8.95, 9.159, 6.236], [10.577, 4.456, 1.164], [6.147, 2.334, 4.539], [8.402, 3.048, 0.382], [3.428, 4.735, 5.251], [1.091, 10.722, 6.641], [4.712, 6.769, 0.534], [7.263, 3.378, 8.538], [3.211, 0.01, 0.416], [8.645, 4.141, 3.684], [10.472, 7.262, 1.909], [10.455, 4.08, 8.947], [2.463, 8.239, 0.408], [6.089, 1.969, 1.415], [8.135, 1.261, 6.04], [6.895, 0.737, 9.748], [7.204, 4.587, 6.384], [4.118, 1.053, 3.014], [8.508, 5.486, 9.925], [0.983, 10.131, 2.056], [6.253, 7.354, 6.084], [10.565, 3.141, 6.099]], "Sn": [[3.593, 5.913, 7.025], [0.045, 6.041, 8.1], [6.624, 2.663, 10.29], [2.951, 0.849, 6.472], [1.567, 3.821, 5.53], [2.578, 6.333, 10.618], [9.782, 0.074, 2.386], [5.324, 0.025, 8.677], [1.25, 0.476, 0.18], [1.651, 4.018, 1.75], [6.519, 6.125, 10.595]]}}, "run_times": ["melt and quench on the learned potential PET-MAD-S 1.6 (with VASP's single points, to correct its pressure), 6 runs (98 to 101 atoms): 3,194 to 8,834 s each on 16 vCPUs (AMD EPYC).", "r²SCAN+rVV10 relaxation in VASP, 6 runs (98 to 101 atoms): 1,768 to 3,576 s each on 16 vCPUs (AMD EPYC).", "r²SCAN response to a field in VASP, 4 runs (98 to 101 atoms): 1,580 to 4,021 s each on 16 vCPUs (AMD EPYC, Intel Xeon).", "r²SCAN+rVV10 force constants in VASP, 4 runs (98 to 101 atoms): 911 to 1,814 s each on 16 vCPUs (AMD EPYC).", "r²SCAN+rVV10 elastic constants in VASP, 5 runs (98 to 101 atoms): 1,188 to 2,606 s each on 16 vCPUs (AMD EPYC).", "HSE06 levels in VASP, 4 runs (98 to 101 atoms): 354 to 452 s each on 16 vCPUs (AMD EPYC).", "r²SCAN optical spectrum in VASP, 4 runs (98 to 101 atoms): 1,353 to 2,858 s each on 16 vCPUs (AMD EPYC).", "r²SCAN+rVV10 elastic constants in VASP, with no result: 2,718 s on 16 vCPUs (AMD EPYC)."]}